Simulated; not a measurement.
{"formula": "ZrP", "space_group": "Fm-3m", "property": "relaxed structure and formation energy", "method": {"name": "r²SCAN", "program": "dft", "known_error": "On compounds other than oxides and halides in our tests, it missed measured formation enthalpies by 0.06 eV per atom and volumes by 1.6% on average. Its competing phases and elements may have used one too. Put on one zero, their energies agreed within 0.13 meV per atom in nine of ten, but about one magnetic run in fifty ended in another state."}, "notes": ["A learned potential took the relaxation's first steps, and DFT finished it. No distortion of lower symmetry was looked for, except any that an order of spins or orbitals brings, so the crystal may be unstable against one.", "The hull is built from a list of measured and predicted phases of these elements, in the same method. Most of those were relaxed by a learned potential and then loosely by DFT, which in a few left the potential's cell as it was.", "In our tests the cohesive energies of 22 transition metals missed by 0.4 eV per atom on average, and a compound carries its elements' errors in proportion.", "The states at the Fermi level are averaged over about 0.1 eV.", "The formation energy is relative to ω-Zr (lower in r²SCAN than its usual form) and black P (measured enthalpies usually start from red P or else from white P, which lies higher).", "A real form can lie above another if it is made at high pressure or temperature. DFT can also misrank two forms, as r²SCAN puts rutile above anatase, and hcp Co above bcc."], "structure": {"cell": {"a": 5.292}, "sites": [["Zr", "4a", 0, 0, 0], ["P", "4b", 0.5, 0.5, 0.5]], "relaxed_in": "r²SCAN", "before_relaxation": {"source": "a calculated one from the Materials Project", "space_group": "Fm-3m", "cell": {"a": 5.292}, "sites": [["Zr", "4a", 0, 0, 0], ["P", "4b", 0.5, 0.5, 0.5]]}}, "values": {"formation_energy_eV_per_atom": -1.513, "energy_above_hull_meV_per_atom": 44, "cohesive_energy_eV_per_atom": 6.05, "band_gap_eV": 0.0, "states_at_fermi_level_per_eV_per_atom": 0.45, "unenhanced_sommerfeld_coefficient_mJ_per_K2_per_mol_of_atoms": 1.07, "density_g_per_cm3": 5.48, "volume_Å3_per_atom": 18.52, "magnetic_order": "none", "dimensions_of_bonding": 3, "is_polar": false, "nearest_neighbours_Å": {"Zr–P": 2.65}, "neighbours": {"Zr": "6 P at 2.65 Å and 12 Zr at 3.74 Å [ZrP₆ octahedron]", "P": "6 Zr at 2.65 Å"}, "lowest_mixture_of_other_formulas": [{"formula": "Zr4P3", "space_group": "I-43d", "share_of_atoms": 0.7, "formation_energy_eV_per_atom": -1.379, "structure_is_by_analogy": true}, {"formula": "ZrP2", "space_group": "Pnma", "share_of_atoms": 0.3, "formation_energy_eV_per_atom": -1.085, "structure_is_from": "the Materials Project"}], "energy_above_that_mixture_meV_per_atom": -222}, "measured": ["Measured: density 5.43 g/cm³ (α, X-ray).", "Measured: volume 18.30 Å³/atom (diffraction)."], "notes_on_the_results": {"notes": ["The crystal lies 44 meV per atom above another structure of this formula, one from the Materials Project in space group P6_3/mmc. That structure has a formation energy of −1.557 eV per atom and 18.7 Å³ per atom, and is listed with 8 atoms in its primitive cell. On its own mesh of k-points, that structure's gap is zero in r²SCAN. The Materials Project or the COD lists a sample in that space group.", "The relaxed crystal is itself among the listed phases, one from the Materials Project, and the Materials Project or the COD lists a sample in its space group.", "No lower state came from starting with parallel spins."]}, "run_times": {"relaxation_and_ground_state": ["r²SCAN single point, 4 runs (2 atoms): from 4 s to 5 s (both of those: 11×11×11 k-mesh, spin-polarised, light settings) on 4 vCPUs (AMD EPYC), summing to 18 s.", "r²SCAN relaxation, 2 runs (2 atoms, 4 steps): 6 s (13×13×13 k-mesh) and 6 s (18×18×18 k-mesh) on 4 vCPUs (AMD EPYC).", "r²SCAN single point with band energies (2 atoms, 11×11×11 k-mesh, bands at 182 k-points): 12 s on 4 vCPUs (Intel Xeon).", "Together these used 2.8 vCPU-minutes."]}}